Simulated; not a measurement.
{"formula": "Na2AgPbF6", "space_group": "R3", "property": "orbital make-up of the electronic states", "method": {"name": "r²SCAN, with Löwdin's projections of the states", "program": "our DFT code", "known_error": "In our tests on 61 crystals, our DFT code and VASP agreed within 0.05 eV on a centre and 1 point on a share nine times in ten, but another choice of orbitals often changes a share by 10 to 60% of itself, and typically moves a centre by 0.1 eV, or by 0.3 for an early metal's d and 0.7 for a metal's p."}, "notes": ["Our DFT code projects the states on free atoms' orbitals, made orthogonal by Löwdin's method, and our own script averages over energy, so counts and shares are approximate.", "A shell's centre is the mean energy of the middle 80% of its filled states, over all its element's atoms, and its marks are the means around their 10% and 90% points. Its count includes its share of the bonds, so a formally empty shell has one too.", "What a shell has below the lowest energy that is counted, as in the 2s bands of N, O and F, is left out, so its count can be short.", "Energies are from the Fermi level, and states are counted down to −12 eV, or −17 for Pb 6s. A shell may have gaps between its marks, so its centre is a mean and needn't be a level. Weight in a distant band can pull a mark far out, and the centre too.", "Densities of states are of both spins, and are converged to about 5%, except beside narrow peaks and in dips. Those at the Fermi level are averaged over about 0.1 eV, so beside a steep edge they take in its tail.", "The rest of the states lies in shells that aren't named, such as most elements' outer s, or in no orbital, as between the atoms. Most metals' empty p shells aren't projected on, so their neighbours' counts and shares take in part of that weight.", "These states are calculated without spin–orbit coupling, which would split Pb 6p."], "caution": "The crystal's structure or ground state is in some doubt; see the notes after the results.", "values": {"filled_shells": {"Ag 4d": {"electrons_per_atom": 9.7, "centre_eV": -1.62, "lower_mark_eV": -4.1, "upper_mark_eV": -0.5}, "Pb 6s": {"electrons_per_atom": 1.6, "centre_eV": -5.68, "lower_mark_eV": -7.7, "upper_mark_eV": -0.4}, "Pb 6p": {"electrons_per_atom": 0.7, "centre_eV": -4.62, "lower_mark_eV": -5.0, "upper_mark_eV": -2.8}, "F 2p": {"electrons_per_atom": 5.7, "centre_eV": -3.72, "lower_mark_eV": -4.9, "upper_mark_eV": -2.5}}, "states_at_the_fermi_level_per_eV_per_atom": 0.28, "mean_states_per_eV_per_atom_in_ranges_from_the_fermi_level": {"−1.5 to 0 eV": 0.41, "−0.3 to 0 eV": 0.23, "0 to 0.3 eV": 0.32, "0 to 1.5 eV": 0.067}, "shares_at_the_fermi_level_percent": {"F 2p": 46, "Pb 6s": 25, "Ag 4d": 25, "Pb 6p": 1, "the rest": 3}, "states_at_the_fermi_level_per_eV_per_atom_of_its_element": {"Ag 4d": 0.68, "Pb 6s": 0.68, "Pb 6p": 0.034, "F 2p": 0.21}}, "structure": {"cell": {"a": 5.866, "c": 15.359}, "sites": [["Na", "3a", 0, 0, 0], ["Na", "3a", 0, 0, 0.5001], ["Ag", "3a", 0, 0, 0.2097], ["Pb", "3a", 0, 0, 0.711], ["F", "9b", 0.0362, 0.6623, 0.7725], ["F", "9b", 0.0441, 0.3779, 0.2757]], "relaxed_in": "r²SCAN", "starting_structure": "a calculated one from the Alexandria database"}, "ground_state": {"method": "r²SCAN", "program": "our DFT code", "energy_above_hull_meV_per_atom": 65, "magnetic_order": "none"}, "notes_on_the_results": {"notes": ["Within 1.5 eV of the Fermi level the density of states, per eV and atom and averaged over about 0.1 eV, is highest (2.19) at the lower end of that range. Within 1.5 eV of the Fermi level it is lowest (0.000) at the upper end of that range.", "The remaining notes are on the crystal's structure and ground state.", "In our runs, under 1% of the halogen-rich crystals that began from a measured structure were metals without moments. So the real crystal may distort, split its valences or take moments, and have a gap, though HSE06 seldom opened one in such a metal's own structure."]}, "run_times": {"this_property": ["Our DFT code, r²SCAN single point with density of states (10 atoms, 8×8×8 k-mesh, 14×14×14 k-mesh for the density of states): 21 s on 16 vCPUs (AMD EPYC)."]}}